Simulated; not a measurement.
{"film": "NiSi2", "face": "NiSi₂(111)", "precursor": "Ni(CH2CHCH2)2", "co_reactants": ["SiHCl3", "H2"], "about": "A calculated cycle of thermal atomic layer deposition (ALD), in growth on one face of the film itself, so it says nothing of nucleation on another material. Its values are calculated, and use a measurement only where they say so. The precursor and the process may never have been tried, and volatility wasn't calculated. * marks an adsorbed species, (g) a gas and (s) a solid. Formulas show which atoms are joined, and no multiple bonds.", "caveat": "In rev-vdW-DF2's tests of this slab with Cl, CO and an adatom, a finer k-mesh than the energies' moved an energy of adsorption by up to 0.02 eV (2.5%), a wider cell (where the site was the same) by 0.009 eV (1.1%), and more held layers by 0.01 eV (1.2%), where the percentages are of those energies' mean size.", "series": ["Thermal ALD on NiSi₂(111) with SiHCl3 and then H2, in which the metal's precursor changes", "Thermal ALD on NiSi₂(111) from Ni(CH2CHCH2)2, in which the co-reactant changes", "Thermal ALD from Ni(CH2CHCH2)2 and SiHCl3 and then H2, in which the film or its face changes"], "conditions": "Ni(CH2CHCH2)2 at 10 Pa for 2 s, then SiHCl3 at 100 Pa for 10 s, then H2 at 100 Pa for 10 s, each followed by 5 s in vacuum.", "method": {"slab": "The slab was cut from the crystal at rev-vdW-DF2's lattice (a = 5.437 Å), and is 10.9 Å thick, with its lowest 50% of atoms held and Si outermost. In rev-vdW-DF2 it had the lowest surface energy of 18 endings of 9 low-index faces that aren't polar, each in its smallest cell, at chemical potentials midway between those of the film's equilibria with its two neighbouring solids.", "dft": "Plane-wave PAW DFT in our DFT code. Each adsorbed fragment and each step was calculated alone on a slab about 11 to 14 Å wide. Learned potentials proposed poses and paths, and rev-vdW-DF2 gave the structures and the adsorbates' harmonic vibrations. r²SCAN+rVV10, optB88-vdW and RPBE are single points on those. optB88-vdW is close kin to rev-vdW-DF2, so their agreement shows little. RPBE has no dispersion, and can leave a molecule unbound on those structures, which acts as a false barrier to its landing, so its kinetics means little for bulky precursors.", "network": "The steps were listed by rule: the loss of each ligand, the scissions of small fragments, chosen transfers of H and of ligands, and the ways to volatile products. A step outside that list may be faster. A metal complex or silane that any of our cycles doses is taken only in the pose in which it lands, even where a step makes it on the face. Some have a form that is lower by 0.2 to about 2 eV, so such a step can be far too slow. A larger ligand breaks down only by the one or two routes that a rough search with the learned potential PET-MAD found easiest, and takes H in one order. That choice matters: for one Ru precursor, adding other cycles' carbon fragments cut the growth 7 to 600 times, and the precursor's own deposition thousands of times.", "rates": "Harmonic transition-state theory, on the adsorbates' own modes less a saddle's lowest, with those under 50 cm⁻¹ raised to that, and ideal gases with their full entropy. There's no tunnelling, and equivalent paths count once. Diffusion and a molecule's landing in its adsorbed state are assumed to have no barrier. An atom joins or leaves a solid, with no barrier, as a bare adatom. On a flat face a lone one usually lies well above the solid, so the last ligand may leave more easily at a real step or island. A metal atom can also do so with one of the face's O, as at a kink, and in a further run with one halogen. Either can give etching, which may or may not be real. Where DFT's layers of a compound film's own elements, or of Al or Zn, gather into islands, atoms also pass straight between those and the solids, which can speed etching as well as growth, though a step's values are a lone adatom's. Other atoms first have to leave theirs.", "simulation": "Our own mean-field rate equations, with 15 sites a nm² and nothing fitted to measurements, ran from the clean face for up to 100 cycles. Residues can go on building up for thousands, so even a growth that isn't marked as still changing may later fall, or stop. By-products never return, one with a metal, Si or B but no C or H leaves no faster than its vapour pressure in that functional allows (where it isn't also a reactant, and the calculated solids and 100 Pa of O2 can make it up; RPBE's is often many powers of ten above the others', and can give false etching), and the face keeps its structure. In a cycle, residues stay on top and block the face, and a solid that their chemical potentials favour is only noted. The precursor was also run by itself, on the steps that all its cycles on this face share, and once more with its metal's carbides, nitrides, oxides and phosphides free to grow and one atomic layer of the film within reach. Any carbon of its own can also become graphite, with no barrier, in a third such run, and in no other. In those three its own O, and its N except on a nitride, are crowded as its other fragments are. No other solid has a surface of its own, so the model can miss the growth of an oxide that ends a real window. The cycles ended sooner only where they repeated exactly, or were very slow to integrate. Any others are marked as still changing if their deposit varied by over 5% plus 0.005 atoms a nm² in the last 30, unless they swing. A swing's mean can depend on the time steps. The metal and each calculated compound of the film's two elements can grow, with no barrier to nucleation or to mixing, though a bare metal atom reaches a compound only through its pure solid, and one atomic layer of the earlier film can react in each cycle, or in the whole of a reactant's run by itself. Many windows rest on that depth. Si or B that nothing takes up stays adsorbed, so its dose limits itself by assumption. Bare foreign adatoms that are under 1e-20 a site name no solid, unless the face also holds islands of them, or bare carbon chains.", "crowding": "A fragment's binding weakens as in DFT's layers of it, or of one with the same two or more atoms other than H, and steeply beyond the densest, which a small cell can make too sharp for a large ligand. Any other, and NH3, is raised by the layer's spreading pressure times its van der Waals footprint, and if it's volatile by at most its binding. Any attraction in DFT's layers is left out, unless single atoms gather into islands. A gas with a calculated vapour pressure counts as volatile above 1e-4 Pa, a sharp switch that can itself start or stop the growth. Only this cycle's own layers lend their curves, so another cycle on this face may crowd the same fragment differently. A molecule that may lie on top of the layer takes almost no room, so one that evaporates slowly can pile up past a layer. A metal complex's saddle is raised as its reactants are, and any other by the mean of its two sides. There are no hydrogen bonds between unlike species, so NH3 and H2O are hindered too much. In 5678 of our rev-vdW-DF2 calculations of a fragment or a saddle in a layer of another, made after this rule was chosen, the mean rise was 0.52 eV, and 0.80 eV by this rule, whose mean error was 0.50 eV (77% of the rises' mean size). 40% of those layers were of O, CO, Cl or F, and 75% on pure metals. A full layer can jam, since a step's products need their whole size in it, which can give a false lack of growth. Growth can be very sensitive to those sizes: making one residue 7% smaller cut one cycle's a hundredfold, and giving fragments that differ only in H their own sizes, in place of one, moved some onsets by over 200 K, in several functionals alike. The model also assumes that H crowds only H, that bare metal atoms crowd only each other, that a co-reactant's own O, N, halogen, Si, B, Al or Zn species crowd only each other (but for O beside a halide or oxide precursor), and that all the rest crowd each other. In DFT's layers those groups do crowd each other. The assumption stands in for a real layer's defects and for reactions on top of it, so the groups' amounts can add up to more than a real face holds. One further run has a single group. Where a layer was calculated in two cells, and its lone fragment binds more strongly in the wider one than in the narrower, that gain is left out, as is any smaller repulsion."}, "checks_against_measurements": ["This model missed our pass mark against published processes (70% of each outcome right, and temperatures within 50 K, better than guessing their median and 75% in order). So did an earlier version, whose cases guided its changes. It ran at its own doses, on flat faces, and is fitted to no case, but wasn't built blind to any. Growth counted, self-limited or not, at any temperature that the paper tried, unless one foreign solid stayed favoured. The figures are rev-vdW-DF2's. Its new cases are too few for a pass. Of 6 processes that grew the metal, it grew it in 3, but all of those are just old cases with one more dose. In 6 that grew an oxide or a nitride, it grew no metal, but nothing else either. For 7 precursors, its temperatures of decomposition were a mean 219 K from the published ones (42% of the absolute temperature; +162 K with its sign), or 120 K (23%; +40 K) if their carbon can become graphite, against 85 K for guessing their median. Many of the published ones are only upper bounds, and one is disputed. On the old cases, which are no test of the changes, it grew the metal in 19 of the 24 that did (RPBE in 4, and rev-vdW-DF2 in 2 if every adsorbate crowds every other), and wrongly in 3 of the 11 that didn't. It was off by 78 K (16%; +58 K) in 18 lowest reported temperatures of growth, against 47 K for guessing, and by 267 K (50%; +255 K) in 8 of decomposition, or 126 K (24%; +37 K) with graphite, against 86 K. Temperatures outside 50 to 650 °C count as those ends, and without graphite 9 of the 15 precursors didn't decompose below 650 °C. Most of the processes that grew the metal burn the ligands of Ru, Rh or Ir, and none confirms the model's growth from a chloride, or of a silicide or an aluminide.", "Against the tabulated enthalpies of 26 whole reactions of 12 precursors (halides, carbonyls and RuO₄), for each molecule of precursor, the mean absolute error was 1.57 eV (47% of the mean size) in rev-vdW-DF2, 1.59 (47%) in r²SCAN+rVV10, 1.94 (57%) in optB88-vdW and 1.76 (52%) in RPBE. Every one was too far uphill in every method, so the methods' spread doesn't show this error. VASP repeated three of them in all but RPBE, and was a further 0.05 to 0.36 eV uphill (2% to 13% of the error). In rev-vdW-DF2, 93 differences between them of over 0.3 eV (5.1 on average) were 15% off, and 95% had the right sign. So rev-vdW-DF2 missed our pass mark (0.5 eV and 15%). For 3 that burn two precursors' ligands, the mean absolute error was 5.53 eV (8.9% of the mean size) in rev-vdW-DF2, 4.46 (7.1%) in r²SCAN+rVV10, 5.67 (9.1%) in optB88-vdW and 4.88 (7.8%) in RPBE. So rev-vdW-DF2 missed our pass mark (the same).", "Against 15 barriers of small molecules on Ru, Rh, Ir and NiAl, derived from measurements (three are those of functionals that match molecular beams, one of them RPBE), the mean absolute error was 0.41 eV (46% of the mean size) in rev-vdW-DF2, 0.50 (55%) in r²SCAN+rVV10, 0.35 (39%) in optB88-vdW and 0.16 (18%) in RPBE. On average rev-vdW-DF2 put the 7 from the gas 0.56 eV (77%) too low, the 5 splittings on the surface 0.29 eV (31%) too low and the 3 recombinations 0.28 eV (22%) too high. In rev-vdW-DF2, 29 differences between them of over 0.2 eV (0.87 on average) were 58% off, and 86% had the right sign. So rev-vdW-DF2 missed our pass mark (0.2 eV and 25%, with differences under 50% off and 85% right in sign). RPBE met it. Trends between faces are barely tested. No measured case had a halogen, a precursor or a large ligand, or was on Mo or a silicide.", "Against 9 binding energies of H, O and small molecules on Ru, Rh and Ir, derived from measurements, the mean absolute error was 0.33 eV (29% of the mean size) in rev-vdW-DF2, 0.49 (43%) in r²SCAN+rVV10, 0.33 (29%) in optB88-vdW and 0.29 (25%) in RPBE. In rev-vdW-DF2, all of them were too strong. RPBE's error is mostly that of NH₃ and two alkanes, which it binds too weakly or not at all. In rev-vdW-DF2, 7 differences between them of over 0.2 eV (0.61 on average) were 25% off, and 100% had the right sign. So rev-vdW-DF2 missed our pass mark (0.2 eV and 25%, with differences under 50% off and 85% right in sign). Trends between faces are barely tested. No measured case had a halogen, a precursor or a large ligand, or was on Mo or a compound."], "this_network": {"fragments": 59, "steps": {"with a saddle": 83, "with no saddle on their lowest proposed path": 3, "dropped, since a fragment of theirs falls apart by itself": 1}, "layers": 13}, "how_steps_are_given": "Each functional's list is the reaction energy and the barrier (electronic, in eV), and log10 of the rate constant per second at 200, 300 and 400 °C. All are for the bare face, and count from reactants that lie apart, so crowding changes them. A rate is the constant times each reactant's coverage, and a landing's is for one site at its dose's pressure. The bonds and the prefactor are rev-vdW-DF2's, and the prefactor goes with the electronic barrier at 300 °C. The lists of fastest steps rank only scissions, chosen transfers and desorption, and not additions or most other reverse steps, which may be faster.", "cycle": {"simulation": "rev-vdW-DF2's at 225 °C", "outcome": "unlimited growth, off the film's composition, with solid C favoured", "its last cycle's balance for each Ni atom, to two figures, without traces but with side reactions, which an endless supply of gas can make huge": "1.1 Ni(CH2CHCH2)2(g) + 0.38 H2(g) → 0.99 Ni(s) + 1.4 CH3CHCH2(g) + 0.7 CH2CCH2(g)", "route": "One closed route along that cycle's net flows, for one unit of Ni. Others run beside it, so its net reaction needn't be the balance. On balance this route takes up no SiHCl3.", "net": {"reaction": "Ni(CH2CHCH2)2(g) + H2(g) → Ni(s) + 2 CH3CHCH2(g)", "electronic energy, and free energy at 200, 300 and 400 °C with each gas at 1 bar, in eV": {"rev-vdW-DF2": [-1.65, -1.72, -1.77, -1.82], "r²SCAN+rVV10": [-1.73, -1.8, -1.85, -1.9], "optB88-vdW": [-1.66, -1.73, -1.79, -1.83], "RPBE": [-1.68, -1.75, -1.8, -1.85]}, "agreement": "The functionals agree on the sign at 300 °C, where they differ by up to 0.08 eV, or 4% of its mean size.", "by_other_methods": {"about": "Enthalpy at 298 K, partly from measurement. The gases and the solid's free atoms are in each method, in Gaussians, with rev-vdW-DF2's vibrations. The atoms condense by their elements' measured enthalpies of sublimation (CRC Handbook, 2000), and a compound forms from its elements in rev-vdW-DF2. It has no spin–orbit coupling, whose lowering of a heavy atom would put deposition further downhill. No rate or simulation uses it. Against the tabulated enthalpies of 12 reductions of gaseous halides and oxides by H₂, the mean absolute error was 0.46 eV (20% of the mean size) in ωB97M-V, 0.55 (23%) in ωB97M(2) and 0.35 (15%) in CCSD(T). So ωB97M-V missed our pass mark (0.5 eV and 15%). On the 26 reactions by which the slabs' methods were checked, the mean absolute error was 0.72 eV (21% of the mean size) in ωB97M-V, 0.85 (25%) in ωB97M(2) and 0.32 (9.4%) in CCSD(T). On the 3 that burn ligands, the mean absolute error was 1.68 eV (2.7% of the mean size) in ωB97M-V, 1.68 (2.7%) in ωB97M(2) and 0.32 (2.1%) in CCSD(T) (on the 1 that gave a value). No scored case had Rh or Ir. The double hybrid ωB97M(2) can break down on Ni and Co complexes: it gives 4.0 eV for Ni(CO)4 → Ni + 4 CO, over twice CCSD(T)'s 1.9. No scored case had Co.", "enthalpy_at_25_°C_eV": {"CCSD(T)": -1.4, "ωB97M-V": -2.3, "ωB97M(2)": -0.5}}}, "doses": [{"dose": "Ni(CH2CHCH2)2", "sum": "Ni(s) + Ni(CH2CHCH2)2(g) → 2 Ni(CH2CHCH2)*", "steps": [{"step": "Ni(CH2CHCH2)2(g) → Ni(CH2CHCH2)2*", "rev-vdW-DF2": [-2.9, 0.0, 3.8, 3.8, 3.8], "r²SCAN+rVV10": [-3.17, 0.0, 3.8, 3.8, 3.8], "optB88-vdW": [-2.99, 0.0, 3.8, 3.8, 3.8], "RPBE": [-1.52, 0.0, 3.8, 3.8, 3.8]}, {"step": "Ni(CH2CHCH2)2* → Ni(CH2CHCH2)* + CH2CHCH2*", "rev-vdW-DF2": [-0.58, 0.17, 11.3, 11.7, 11.9], "r²SCAN+rVV10": [-0.65, 0.15, 11.5, 11.8, 12.1], "optB88-vdW": [-0.49, 0.15, 11.5, 11.8, 12.0], "RPBE": [-0.61, 0.08, 12.3, 12.5, 12.6], "bonds_at_the_saddle": "Ni–C 2.82 Å", "log10_prefactor": 13.1}, {"step": "Ni(s) → Ni*", "reaction_energy_eV": {"rev-vdW-DF2": -0.28, "r²SCAN+rVV10": -0.28, "optB88-vdW": -0.23, "RPBE": -0.4}}, {"step": "Ni* + CH2CHCH2* → Ni(CH2CHCH2)*", "rev-vdW-DF2": [-0.27, 0.6, 7.1, 8.3, 9.1], "r²SCAN+rVV10": [-0.3, 0.67, 6.4, 7.7, 8.6], "optB88-vdW": [-0.24, 0.58, 7.4, 8.5, 9.3], "RPBE": [-0.3, 0.52, 8.0, 9.0, 9.7], "bonds_at_the_saddle": "Ni–C 2.02 Å", "log10_prefactor": 13.6}]}, {"dose": "H2", "sum": "2 Ni(CH2CHCH2)* + H2(g) → 2 Ni(s) + 2 CH3CHCH2(g)", "steps": [{"step": "Ni(CH2CHCH2)* → Ni* + CH2CHCH2*", "times": "2", "rev-vdW-DF2": [0.27, 0.88, 3.4, 5.0, 6.1], "r²SCAN+rVV10": [0.3, 0.98, 2.3, 4.1, 5.4], "optB88-vdW": [0.24, 0.82, 4.0, 5.5, 6.5], "RPBE": [0.3, 0.82, 4.0, 5.5, 6.5], "bonds_at_the_saddle": "Ni–C 2.02 Å", "log10_prefactor": 12.7}, {"step": "H2(g) → H2*", "rev-vdW-DF2": [-0.05, 0.0, 5.8, 5.7, 5.7], "r²SCAN+rVV10": [-0.04, 0.0, 5.8, 5.7, 5.7], "optB88-vdW": [-0.06, 0.0, 5.8, 5.7, 5.7], "RPBE": [0.02, 0.02, 5.8, 5.7, 5.7]}, {"step": "H2* → 2 H*", "rev-vdW-DF2": [-0.52, 0.8, 1.8, 3.0, 3.9], "r²SCAN+rVV10": [-0.79, 0.79, 1.9, 3.2, 4.0], "optB88-vdW": [-0.54, 0.83, 1.5, 2.8, 3.7], "RPBE": [-0.45, 0.91, 0.6, 2.1, 3.1], "bonds_at_the_saddle": "H–H 1.08 Å", "log10_prefactor": 10.1}, {"step": "CH2CHCH2* + H* → CH3CHCH2*", "times": "2", "rev-vdW-DF2": [-0.15, 0.72, 6.9, 8.2, 9.1], "r²SCAN+rVV10": [-0.06, 0.79, 6.1, 7.6, 8.6], "optB88-vdW": [-0.13, 0.76, 6.4, 7.8, 8.8], "RPBE": [-0.24, 0.59, 8.2, 9.3, 10.0], "bonds_at_the_saddle": "C–H 1.38 Å", "log10_prefactor": 14.5}, {"step": "CH3CHCH2* → CH3CHCH2(g)", "times": "2", "rev-vdW-DF2": [1.07, 1.07, 7.2, 9.0, 10.3], "r²SCAN+rVV10": [1.23, 1.23, 5.4, 7.6, 9.1], "optB88-vdW": [1.1, 1.1, 6.8, 8.7, 10.1], "RPBE": [0.33, 0.33, 13.0, 13.1, 13.1], "log10_prefactor": 18.4}, {"step": "Ni* → Ni(s)", "times": "2", "reaction_energy_eV": {"rev-vdW-DF2": 0.28, "r²SCAN+rVV10": 0.28, "optB88-vdW": 0.23, "RPBE": 0.4}}]}]}, "competing_reactions": {"fastest_steps_of_each_reactant_and_ligand": {"Ni(CH2CHCH2)2*": [{"step": "Ni(CH2CHCH2)2* → Ni(CH2CHCH2)* + CH2CHCH2*", "values": "as above"}, {"step": "Ni(CH2CHCH2)2* + H* → Ni(CH2CHCH2)* + CH3CHCH2*", "note": "Its top is the highest of several saddles.", "rev-vdW-DF2": [-0.73, 0.65, 6.2, 7.5, 8.5], "r²SCAN+rVV10": [-0.71, 0.81, 4.5, 6.2, 7.3], "optB88-vdW": [-0.62, 0.68, 5.9, 7.3, 8.3], "RPBE": [-0.85, 0.54, 7.4, 8.5, 9.3], "bonds_at_the_saddle": "Ni–C 2.75 Å, C–H 1.10 Å", "log10_prefactor": 13.3}, {"step": "Ni(CH2CHCH2)2* → Ni(CH2CHCH2)(CH2CHCH)* + H*", "rev-vdW-DF2": [0.16, 1.34, 0.5, 2.6, 4.2], "r²SCAN+rVV10": [-0.01, 1.38, 0.0, 2.3, 3.9], "optB88-vdW": [0.17, 1.38, 0.1, 2.3, 3.9], "RPBE": [0.18, 1.41, -0.3, 2.0, 3.7], "bonds_at_the_saddle": "C–H 1.62 Å", "log10_prefactor": 14.5}, {"step": "Ni(CH2CHCH2)2* → Ni(CH2CHCH2)2(g)", "rev-vdW-DF2": [2.9, 2.9, -12.0, -6.8, -3.1], "r²SCAN+rVV10": [3.17, 3.17, -14.9, -9.2, -5.2], "optB88-vdW": [2.99, 2.99, -12.9, -7.6, -3.8], "RPBE": [1.52, 1.52, 2.7, 5.3, 7.2], "log10_prefactor": 18.7}], "SiHCl3*": [{"step": "SiHCl3* → SiHCl3(g)", "rev-vdW-DF2": [0.39, 0.39, 12.4, 12.9, 13.1], "r²SCAN+rVV10": [0.41, 0.41, 12.2, 12.7, 13.1], "optB88-vdW": [0.5, 0.5, 11.2, 11.9, 12.4], "RPBE": [-0.23, 0.0, 13.0, 13.1, 13.1], "log10_prefactor": 16.3}, {"step": "SiHCl3* → SiCl3* + H*", "rev-vdW-DF2": [-0.8, 0.51, 7.4, 8.2, 8.8], "r²SCAN+rVV10": [-0.97, 0.61, 6.4, 7.4, 8.1], "optB88-vdW": [-0.78, 0.55, 7.0, 7.9, 8.5], "RPBE": [-0.62, 0.66, 5.8, 6.9, 7.7], "bonds_at_the_saddle": "Si–H 1.61 Å", "log10_prefactor": 12.7}, {"step": "SiHCl3* → SiHCl2* + Cl*", "rev-vdW-DF2": [-0.91, 0.49, 7.2, 8.1, 8.7], "r²SCAN+rVV10": [-1.03, 0.64, 5.6, 6.8, 7.6], "optB88-vdW": [-0.9, 0.49, 7.2, 8.1, 8.7], "RPBE": [-0.74, 0.87, 3.2, 4.7, 5.9], "bonds_at_the_saddle": "Si–Cl 2.23 Å", "log10_prefactor": 12.4}], "H2*": [{"step": "H2* → H2(g)", "rev-vdW-DF2": [0.05, 0.05, 11.3, 11.2, 11.1], "r²SCAN+rVV10": [0.04, 0.04, 11.4, 11.3, 11.2], "optB88-vdW": [0.06, 0.06, 11.1, 11.1, 11.0], "RPBE": [-0.02, 0.0, 12.0, 11.8, 11.6], "log10_prefactor": 11.6}, {"step": "H2* → 2 H*", "values": "as above"}], "CH2CHCH2*": [{"step": "CH2CHCH2* → CH2CCH2* + H*", "rev-vdW-DF2": [0.18, 1.29, 1.3, 3.5, 5.0], "r²SCAN+rVV10": [0.05, 1.21, 2.2, 4.2, 5.6], "optB88-vdW": [0.23, 1.4, 0.1, 2.5, 4.2], "RPBE": [0.29, 1.42, 0.0, 2.4, 4.1], "bonds_at_the_saddle": "C–H 1.73 Å", "log10_prefactor": 14.8}, {"step": "CH2CHCH2* → CH2CHCH* + H*", "rev-vdW-DF2": [0.25, 1.54, -0.6, 2.0, 3.8], "r²SCAN+rVV10": [0.1, 1.57, -0.9, 1.8, 3.6], "optB88-vdW": [0.21, 1.61, -1.3, 1.4, 3.4], "RPBE": [0.17, 1.52, -0.4, 2.2, 4.0], "bonds_at_the_saddle": "C–H 1.41 Å", "log10_prefactor": 15.5}, {"step": "CH2CHCH2* → CH2CH* + CH2*", "rev-vdW-DF2": [0.81, 1.84, -5.0, -1.7, 0.7], "r²SCAN+rVV10": [0.8, 1.83, -4.9, -1.6, 0.8], "optB88-vdW": [0.77, 1.86, -5.1, -1.8, 0.6], "RPBE": [0.71, 1.95, -6.0, -2.5, 0.0], "bonds_at_the_saddle": "C–C 2.54 Å", "log10_prefactor": 14.6}]}, "the_precursor_alone": {"about": "One dose and purge of the precursor on the clean face at 400 °C, in rev-vdW-DF2's simulation.", "gases_given_off_less_taken_up_per_nm2": {"CH2CCH2(g)": 820, "Ni(CH2CHCH2)2(g)": -820, "CH3CHCH2(g)": 820, "H2(g)": 0.18, "C2H2(g)": 0.05, "CH3(g)": 0.023, "C2H4(g)": 0.011}, "left_on_each_nm2": {"Ni*": 16}, "one_of_its_routes": "Ni(CH2CHCH2)2(g) → Ni(s) + CH3CHCH2(g) + CH2CCH2(g)", "steps": [{"step": "Ni(CH2CHCH2)2(g) → Ni(CH2CHCH2)2*", "values": "as above"}, {"step": "Ni(CH2CHCH2)2* → Ni(CH2CHCH2)* + CH2CHCH2*", "values": "as above"}, {"step": "Ni(CH2CHCH2)* → Ni(CH2CCH2)* + H*", "rev-vdW-DF2": [0.79, 1.73, -3.0, -0.1, 2.0], "r²SCAN+rVV10": [0.78, 1.83, -4.1, -1.0, 1.3], "optB88-vdW": [0.77, 1.74, -3.1, -0.1, 2.0], "RPBE": [0.88, 1.71, -2.7, 0.2, 2.2], "bonds_at_the_saddle": "C–H 2.04 Å", "log10_prefactor": 15.2}, {"step": "Ni(CH2CCH2)* → Ni* + CH2CCH2*", "rev-vdW-DF2": [-0.34, 0.27, 9.9, 10.4, 10.8], "r²SCAN+rVV10": [-0.42, 0.31, 9.5, 10.1, 10.5], "optB88-vdW": [-0.3, 0.21, 10.6, 11.0, 11.3], "RPBE": [-0.29, 0.14, 11.4, 11.6, 11.8], "bonds_at_the_saddle": "Ni–C 2.88 Å", "log10_prefactor": 12.8}, {"step": "CH2CHCH2* + H* → CH3CHCH2*", "values": "as above"}, {"step": "CH3CHCH2* → CH3CHCH2(g)", "values": "as above"}, {"step": "CH2CCH2* → CH2CCH2(g)", "rev-vdW-DF2": [2.04, 2.04, -2.7, 0.9, 3.5], "r²SCAN+rVV10": [2.32, 2.32, -5.7, -1.5, 1.4], "optB88-vdW": [1.99, 1.99, -2.1, 1.4, 3.9], "RPBE": [1.17, 1.17, 6.5, 8.6, 10.0], "log10_prefactor": 18.9}, {"step": "Ni* → Ni(s)", "values": "as above"}]}, "by_thermodynamics": {"about": "Each reactant's most favourable overall reaction by itself or with the film, whatever its rate, among the calculated solids and this network's gases, by rev-vdW-DF2's free energy at 300 °C.", "Ni(CH2CHCH2)2": {"reaction": "7 NiSi2(s) + Ni(CH2CHCH2)2(g) → 8 NiSi(s) + 6 SiC(s) + 5 H2(g)", "electronic energy, and free energy at 200, 300 and 400 °C with each gas at 1 bar, in eV": {"rev-vdW-DF2": [-5.51, -8.08, -8.41, -8.75], "r²SCAN+rVV10": [-5.16, -7.73, -8.06, -8.4], "optB88-vdW": [-6.1, -8.66, -8.99, -9.33], "RPBE": [-2.98, -5.55, -5.88, -6.22]}, "agreement": "The functionals agree on the sign at 300 °C, where they differ by up to 3.11 eV, or 40% of its mean size."}, "SiHCl3": {"reaction": "SiHCl3(g) → 1/4 Si(s) + 3/4 SiCl4(g) + 1/2 H2(g)", "electronic energy, and free energy at 200, 300 and 400 °C with each gas at 1 bar, in eV": {"rev-vdW-DF2": [-0.01, -0.08, -0.09, -0.1], "r²SCAN+rVV10": [0.0, -0.07, -0.08, -0.09], "optB88-vdW": [0.0, -0.06, -0.07, -0.09], "RPBE": [0.08, 0.01, 0.0, -0.01]}, "agreement": "The functionals disagree on the sign at 300 °C, where they differ by up to 0.09 eV."}, "H2": "none"}, "decomposition_in_the_gas": {"method": "Single points in Gaussian bases in our DFT code, on PBE0-D3(BJ) structures, for the single steps that a search with the learned potential OrbMol-v2 found likeliest. Saddles have transition-state theory's rates, and bonds that break without one a ceiling, from rejoining at every collision. The rates are for 10 Pa of the vapour in 100 Pa of N2, and are forward ones alone, so less is lost where the products rejoin. Surfaces, chains and routes of several steps aren't counted, and can be far faster. Against 5 measured rates of silanes' and aluminium alkyls' eliminations at high pressure, the rates were off by a mean factor of 18.1 in ωB97M-V, 19.8 in PBE0-D3(BJ) and 86.0 in r²SCAN-D4. As free-energy barriers, in ωB97M-V, 8 differences between them of over 0.2 eV (0.68 on average) were 29% off, and 100% had the right sign. So ωB97M-V missed our pass mark (tenfold, with differences under 50% off and 85% right in sign). No transition metal's rate was checked, nor the slowing at low pressure. These rates aren't in the simulation.", "Ni(CH2CHCH2)2": {"fastest_at_400_°C": "Ni(CH2CHCH2)2 → Ni + CH2CHCH2CH2CHCH2", "doubts": ["Some of these results are doubtful; see the notes after them."], "log10 of a ceiling on the calculated channels' forward rate per second at 200, 300 and 400 °C": {"ωB97M-V": [-9.1, -4.5, -1.2], "PBE0-D3(BJ)": [-11.0, -6.0, -2.5], "r²SCAN-D4": [-18.6, -11.8, -7.0], "ωB97M(2)": [-25.7, -17.7, -12.1], "CCSD(T)": [-18.4, -12.1, -7.7]}, "notes_on_the_results": {"doubts": ["The fastest channel, Ni(CH2CHCH2)2 → Ni + CH2CHCH2CH2CHCH2, needs a change of spin, so its real rate may be lower by many powers of ten.", "ωB97M-V's energy of Ni(CH2CHCH2)2 → Ni + CH2CHCH2CH2CHCH2 is 84 kJ/mol below CCSD(T)'s 334 (both electronic), so the main value is unsure.", "The energy of Ni(CH2CHCH2)2 → Ni + CH2CHCH2CH2CHCH2 by ωB97M(2) lies 66 kJ/mol outside the other functionals' 250 to 357 (all electronic). Either side may be wrong."]}}, "SiHCl3": {"fastest_at_400_°C": "SiHCl3 → SiCl2 + HCl", "log10 of the calculated channels' forward rate per second at 200, 300 and 400 °C": {"ωB97M-V": [-18.0, -12.5, -8.6], "PBE0-D3(BJ)": [-16.2, -11.0, -7.4], "r²SCAN-D4": [-15.6, -10.5, -7.0], "ωB97M(2)": [-18.8, -13.1, -9.2], "CCSD(T)": [-18.4, -12.8, -8.9]}}, "H2": {"fastest_at_400_°C": "H2 → 2 H", "log10 of a ceiling on the calculated channels' forward rate per second at 200, 300 and 400 °C": {"ωB97M-V": [-39.8, -31.6, -25.8], "PBE0-D3(BJ)": [-38.0, -30.1, -24.5], "r²SCAN-D4": [-39.4, -31.3, -25.6], "ωB97M(2)": [-39.8, -31.6, -25.8], "CCSD(T)": [-40.2, -31.9, -26.1]}}}}, "simulated_growth": {"about": "Simulated every 25 °C. Growth is the metal's atoms a nm² in the last cycle, and counts from 0.15. It's unlimited, as in chemical vapour deposition, if it's over 30 or if a dose of the precursor by itself still deposits over a quarter as much after 200 to 1,900 s of it, on the shared steps, which lack any traps or routes that this cycle's add. That deposit may then still be changing, by tenfold or more. What one reactant deposits otherwise is named at about that share, and etching is a net loss of the metal. Such rates assume an endless supply of gas. Self-limited growth needn't be saturated, since the cycle may clear the residues that stop a reactant by itself. A window is where growth is self-limited, the metal's share of the deposit is within 9 at.% of the film's, the precursor doesn't go on depositing with its residues, and no foreign solid is named. One is named only if it's favoured at the end of every dose (in unlimited growth, of the precursor's), among the elements and the incomplete set of compounds, nearly all binary, that were calculated. The face also has to hold over one atom a nm² of each of its foreign elements, even if only in whole ligands, so a solid may be favoured within a window too. Of several, the one that gains most for each of its atoms is named, though another may be more stable. Wherever growth passed those tests as self-limited, up to five cycles were also run with the precursor's dose 100 times as long, and likewise with that of any co-reactant with Al or Zn. The precursor's part of a deposit is its metal, and that co-reactant's is all the rest. Unless that part was then under 4.5 atoms a nm², or under 7.5 times the usual growth, whole runs followed with the dose 10 and 100 times as long, and one that swings gives its mean. A rise from one length to the next is steep if each usual dose's length adds over 0.15 atoms a nm², and over a quarter of the usual growth. Growth doesn't count as self-limited where that part passes 45 atoms a nm² (80 for the precursor on a metal, with a co-reactant of Si or B, or with one of Al or Zn where the precursor alone deposits under 0.15) with or after a steep rise, even if it then levels off. Where the hundredfold dose gave under 45, but over 13.5 and over 22.5 times the usual growth, a dose 1,000 times as long was run too, which counts only if its own rise is steep. All those runs start from the clean face, which a longer dose can poison sooner, so a rise can be missed. The amounts are given up to 400 °C, and not for the further runs. All four functionals put every checked deposition from a halide, a carbonyl or RuO4 too far uphill, by about half of its enthalpy's mean size, so a lack of growth, or etching, may be false even where they agree.", "doubt": "Any metal from the precursor by itself grows at this compound face's rates, though it would soon cover the face, so such growth may be false. The precursor's carbon has no sink in the model's main runs, so any that stays shuts the face, and limits the growth by assumption. A lack of deposition by the precursor alone, or a window's upper end, is therefore no sign that it's stable. In the other limit, if its carbon can also become graphite with no barrier, which may be too easy, the precursor alone first goes on depositing at 250 °C in rev-vdW-DF2. Only bare C atoms and chains become graphite, so any other fragments can jam the face, and delay that by over 100 K. At 225 °C in RPBE, where no growth is given, Ni starts to deposit within 200 more cycles, though perhaps not as the pure film. A functional was run so long at one temperature at most, so growth may start late at others too. Near or below the simulated amounts of Ni*, CH2CHCH2* and Cl*, DFT's layers rebuild the face or react, so their saturation is unsure, and a real face may go on reacting.", "rev-vdW-DF2": {"outcomes": {"50 to 125 °C": "no growth of NiSi2", "150 to 200 °C": "no growth of NiSi2, with solid C favoured", "225 to 650 °C": "unlimited growth, off the film's composition, with solid C favoured"}, "°C": [100, 150, 200, 250, 300, 350, 400], "Ni in a cycle": [0.02, 0, 0.037, 0.85, 8.5, 89, 800], "Si in a cycle": [0.0093, 0, 0, 0, 0.054, 0.27, 0.93], "Ni from the precursor alone, with no sink for its carbon": [0.013, 0.018, 0.018, 0.42, 8.0, 89, 800], "Ni from the precursor alone, if its residues can form solids, and its carbon graphite, with no barrier": [0.013, 0.018, 0.018, 0.42, 8.0, 89, 800], "still_changing_in_the_last_cycle": "75 to 100 °C", "earlier_cycles_that_did_grow_where_the_last_doesn't,_if_ten_or_more": {"100 °C": 39, "200 °C": 15}, "C left in broken ligands by its first dose": [9.4, 0.98, 3.1, 1.8, 0.13, 0, 0], "at_200_°C_where_the_cycles_give_no_growth": {"left_on_each_nm2": {"Ni*": 16, "Cl*": 6.6, "Ni(CH2CHCH2)*": 3.6, "NiCl*": 0.69}, "most_limiting_step": "H2* → 2 H*, in the dose and purge of H2. Its barrier on the bare face is 0.80 eV. Made ten times faster both ways, it raises the growth a few cycles later from 0.038 to 0.11, the most of 8 tried that pile up no residue. Over the last 20 of 200 more cycles the mean growth is 0.13 with that haste, and 0.043 without."}}, "r²SCAN+rVV10": {"outcomes": {"50 to 200 °C": "no growth of NiSi2", "225 °C": "unlimited growth, off the film's composition", "250 to 650 °C": "unlimited growth, off the film's composition, with solid C favoured"}, "°C": [100, 150, 200, 250, 300, 350, 400], "Ni in a cycle": [0, 0.013, 0.075, 0.64, 6.0, 42, 250], "Si in a cycle": [0, 0.0058, 0, 0, 0, 0.052, 0.26], "Ni from the precursor alone, with no sink for its carbon": [0, 0.006, 0.017, 0.49, 5.0, 40, 250], "Ni from the precursor alone, if its residues can form solids, and its carbon graphite, with no barrier": [0, 0.006, 0.017, 0.49, 5.0, 40, 250], "still_changing_in_the_last_cycle": "175 °C", "earlier_cycles_that_did_grow_where_the_last_doesn't,_if_ten_or_more": {"50 °C": 18, "75 °C": 19, "100 °C": 12, "150 °C": 11, "200 °C": 11}, "C left in broken ligands by its first dose": [11, 9.3, 7.3, 0.61, 0.51, 0.8, 0.36], "at_200_°C_where_the_cycles_give_no_growth": {"left_on_each_nm2": {"Ni*": 16, "Ni(CH2CHCH2)*": 3.6, "NiCl*": 3.0, "Cl*": 2.8}, "most_limiting_step": "CH2CHCH2* → CH2CCH2* + H*, in the dose and purge of Ni(CH2CHCH2)2. Its barrier on the bare face is 1.21 eV. Made ten times faster both ways, it raises the growth a few cycles later from 0.075 to 0.36, the most of 6 tried that pile up no residue. Over the last 20 of 200 more cycles the mean growth is 0.35 with that haste, and 0.073 without."}}, "optB88-vdW": {"outcomes": {"50 to 125 °C": "no growth of NiSi2", "150 to 200 °C": "no growth of NiSi2, with solid C favoured", "225 °C": "self-limited growth, off the film's composition, with solid C favoured", "250 to 275 °C": "unlimited growth, off the film's composition, with solid C favoured", "300 °C": "growth, off the film's composition; the deposit rises steeply with a longer dose of Ni(CH2CHCH2)2, to several layers", "325 to 650 °C": "unlimited growth, off the film's composition, with solid C favoured"}, "°C": [100, 150, 200, 250, 300, 350, 400], "Ni in a cycle": [0.048, 0, 0.067, 1.5, 8.2, 78, 420], "Si in a cycle": [0.024, 0, 0, 0, 0.06, 0.31, 1.1], "Ni from the precursor alone, with no sink for its carbon": [0.021, 0.019, 0.015, 0.63, 0.3, 73, 410], "Ni from the precursor alone, if its residues can form solids, and its carbon graphite, with no barrier": [0.021, 0.019, 0.015, 0.63, 0.3, 74, 420], "atoms a nm² in a cycle with longer doses of Ni(CH2CHCH2)2": {"300 °C": {"times as long": [1, 10, 100], "Ni": [8.2, 60, 37], "Si": [0.06, 0.024, 0.007]}}, "earlier_cycles_that_did_grow_where_the_last_doesn't,_if_ten_or_more": {"125 °C": 41}, "C left in broken ligands by its first dose": [9.4, 9.5, 3.7, 5.2, 6.7, 2.4, 0.13], "at_200_°C_where_the_cycles_give_no_growth": {"left_on_each_nm2": {"Ni*": 16, "Cl*": 7.7, "Ni(CH2CHCH2)*": 3.3, "CH2CHCH*": 0.3}, "most_limiting_step": "H2* → 2 H*, in the dose and purge of H2. Its barrier on the bare face is 0.83 eV. Made ten times faster both ways, it raises the growth a few cycles later from 0.071 to 0.21, the most of 6 tried that pile up no residue. Over the last 20 of 200 more cycles the mean growth is 0.22 with that haste, and 0.065 without."}}, "RPBE": {"outcomes": {"50 to 100 °C": "no growth of NiSi2", "125 to 225 °C": "no growth of NiSi2, with solid C favoured", "250 °C": "unlimited growth, off the film's composition", "275 to 325 °C": "unlimited growth, off the film's composition, with solid C favoured", "350 to 650 °C": "unlimited growth, off the film's composition"}, "°C": [100, 150, 200, 250, 300, 350, 400], "Ni in a cycle": [0.0057, 0, 0.034, 2.3, 12, 140, 1200], "Si in a cycle": [0, 0, 0, 0, 0, 0, 0], "Ni from the precursor alone, with no sink for its carbon": [0, 0.023, 0.029, 1.4, 12, 140, 1200], "Ni from the precursor alone, if its residues can form solids, and its carbon graphite, with no barrier": [0, 0.023, 0.029, 1.4, 12, 140, 1200], "still_changing_in_the_last_cycle": "125 and 200 °C", "earlier_cycles_that_did_grow_where_the_last_doesn't,_if_ten_or_more": {"225 °C": 34}, "C left in broken ligands by its first dose": [9.4, 6.4, 1.7, 4.7, 7.1, 8.9, 0], "at_225_°C_where_the_cycles_give_no_growth": {"left_on_each_nm2": {"Ni*": 14, "CH2CHCH*": 2.0, "Ni(CH2CHCH2)*": 0.45}, "Ni in a cycle, as the mean of the last 20 of 200 more": 1.1, "most_limiting_step": "Ni(CH2CHCH2)* → Ni(CH2CCH2)* + H*, in the dose and purge of SiHCl3. Its barrier on the bare face is 1.71 eV. Made ten times faster both ways, it raises the growth a few cycles later from 0.28 to 2.8, the most of 9 tried that pile up no residue. Over the last 20 of 200 more cycles the mean growth is 2.8 with that haste, and 1.1 without."}}, "rev-vdW-DF2, if every adsorbate crowds every other": {"50 to 150 °C": "no growth of NiSi2", "175 to 200 °C": "no growth of NiSi2, with solid C favoured", "225 to 275 °C": "no growth of NiSi2", "300 to 400 °C": "unlimited growth, off the film's composition, with solid C favoured", "425 to 650 °C": "unlimited growth, off the film's composition"}, "rev-vdW-DF2, if a metal atom can join or leave the film with one halogen, as at a kink": {"50 to 125 °C": "no growth of NiSi2", "150 to 200 °C": "no growth of NiSi2, with solid C favoured", "225 to 650 °C": "unlimited growth, off the film's composition, with solid C favoured"}}, "one_simulated_cycle": {"about": "Cycle 100 of rev-vdW-DF2's simulation at 225 °C, on each nm². Only the largest amounts are given.", "doses": [{"dose": "Ni(CH2CHCH2)2", "gases_given_off_less_taken_up": {"Ni(CH2CHCH2)2(g)": -0.17, "CH2CCH2(g)": 0.076, "CH3CHCH2(g)": 0.075}, "left_after_its_purge": {"Ni*": 16, "Cl*": 4.4, "Ni(CH2CHCH2)*": 3.6, "NiCl*": 2.0}, "change_in_solids": {"Ni(s)": -0.024}}, {"dose": "SiHCl3", "gases_given_off_less_taken_up": {"CH2CCH2(g)": 0.031, "CH3CHCH2(g)": 0.03}, "left_after_its_purge": {"Ni*": 16, "Cl*": 4.4, "Ni(CH2CHCH2)*": 3.6, "NiCl*": 2.0}, "change_in_solids": {"Ni(s)": 0.06}}, {"dose": "H2", "gases_given_off_less_taken_up": {"CH3CHCH2(g)": 0.13, "H2(g)": -0.063, "CH2CCH2(g)": 0.0091, "HCl(g)": 0.0052}, "left_after_its_purge": {"Ni*": 16, "Cl*": 4.4, "Ni(CH2CHCH2)*": 3.4, "NiCl*": 2.0}, "change_in_solids": {"Ni(s)": 0.13}}], "atoms_still_piling_up_in_each_cycle": {"Ni": 0.0086}}, "simulated_window_up_to_400_°C": {"rev-vdW-DF2": "none", "r²SCAN+rVV10": "none", "optB88-vdW": "none", "RPBE": "none", "agreement": "No functional has one.", "rev-vdW-DF2, if every adsorbate crowds every other": "none", "rev-vdW-DF2, if a metal atom can join or leave the film with one halogen, as at a kink": "none", "self-limited growth, without the window's other conditions": {"rev-vdW-DF2": "none", "r²SCAN+rVV10": "none", "optB88-vdW": "225 °C", "RPBE": "none"}}}